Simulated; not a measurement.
{"series": "Asymmetric high-angle grain boundaries in CoAl (CsCl type)", "what_changes": "the misorientation and the plane, drawn at random from those that fit a small cell, and not from a real film's", "about": "These values are gathered from the members' own records, and the series may have further members that aren't given here. A pair of members is compared in the methods that have both. The methods disagree on it if two put it in opposite orders, each by more than any stated margin, and it's otherwise too close to tell if one is within that margin. Signs are counted likewise. A percentage is null where the mean size is within the margin. Agreement between methods doesn't show that they're right.", "quantities": [{"quantity": "the specific resistance at 300 K, in fΩ m²", "methods_and_checks": ["A resistance is from the Landauer transmission, and leaves out the perfect crystals' ballistic one. We found no usable measurement of the resistance of a boundary or fault in such a compound. On elemental metals' clean boundaries this method missed its lab check, as in earlier studies, since real polycrystals resisted up to several times as much. These energies haven't been compared with measurements."], "members": [{"member": "asymmetric 21.8° boundary (1 -5 3)/(1 -17 5) (Σ21)"}, {"member": "asymmetric 27.8° boundary (2 -8 7)/(-10 4 1) (Σ13)"}, {"member": "asymmetric 33.6° boundary (-2 -13 5)/(-3 -3 2) (Σ33)"}, {"member": "asymmetric 35.4° boundary (1 -4 1)/(-11 -4 5) (Σ27)"}, {"member": "asymmetric 40.5° boundary (5 -14 3)/(-5 -13 6) (Σ23)"}, {"member": "asymmetric 43.2° boundary (5 -8 4)/(-10 -2 1) (Σ35)"}, {"member": "asymmetric 44.4° boundary (1 -11 5)/(-1 -1 1) (Σ21)"}, {"member": "asymmetric 46.4° boundary (12 -11 5)/(16 -3 -5) (Σ29)"}, {"member": "asymmetric 48.2° boundary (5 -7 1)/(-1 -1 1) (Σ15)"}, {"member": "asymmetric 48.9° boundary (1 -4 0)/(-10 -2 7) (Σ51)"}, {"member": "asymmetric 50.1° boundary (2 -3 0)/(-2 8 -7) (Σ39)"}, {"member": "asymmetric 52.2° boundary (3 -4 0)/(2 -11 10) (Σ75)"}, {"member": "asymmetric 52.2° boundary (5 -11 3)/(-5 -9 7) (Σ31)"}, {"member": "asymmetric 61.9° boundary (1 -5 5)/(-7 -1 1) (Σ17)"}]}, {"quantity": "the energy, in J/m²", "methods_and_checks": ["A resistance is from the Landauer transmission, and leaves out the perfect crystals' ballistic one. We found no usable measurement of the resistance of a boundary or fault in such a compound. On elemental metals' clean boundaries this method missed its lab check, as in earlier studies, since real polycrystals resisted up to several times as much. These energies haven't been compared with measurements."], "members": [{"member": "asymmetric 21.8° boundary (1 -5 3)/(1 -17 5) (Σ21)"}, {"member": "asymmetric 27.8° boundary (2 -8 7)/(-10 4 1) (Σ13)"}, {"member": "asymmetric 33.6° boundary (-2 -13 5)/(-3 -3 2) (Σ33)"}, {"member": "asymmetric 35.4° boundary (1 -4 1)/(-11 -4 5) (Σ27)"}, {"member": "asymmetric 40.5° boundary (5 -14 3)/(-5 -13 6) (Σ23)"}, {"member": "asymmetric 43.2° boundary (5 -8 4)/(-10 -2 1) (Σ35)"}, {"member": "asymmetric 44.4° boundary (1 -11 5)/(-1 -1 1) (Σ21)"}, {"member": "asymmetric 46.4° boundary (12 -11 5)/(16 -3 -5) (Σ29)"}, {"member": "asymmetric 48.2° boundary (5 -7 1)/(-1 -1 1) (Σ15)"}, {"member": "asymmetric 48.9° boundary (1 -4 0)/(-10 -2 7) (Σ51)"}, {"member": "asymmetric 50.1° boundary (2 -3 0)/(-2 8 -7) (Σ39)"}, {"member": "asymmetric 52.2° boundary (3 -4 0)/(2 -11 10) (Σ75)"}, {"member": "asymmetric 52.2° boundary (5 -11 3)/(-5 -9 7) (Σ31)"}, {"member": "asymmetric 61.9° boundary (1 -5 5)/(-7 -1 1) (Σ17)"}]}]}